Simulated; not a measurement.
{"formula": "RbSn2Br5", "space_group": "I4/mcm", "property": "band gap under pressure", "method": {"name": "r²SCAN+rVV10, from cells of slightly less and more volume with the shape and atoms relaxed, at 0 K", "program": "dft", "known_error": "In our tests of r²SCAN on nine mostly stiff crystals without moments, the gap's dE/d ln V was on average 1.0 eV from the measured one and its dE/dP 7 meV per GPa, though a soft crystal's error per GPa can be many times that."}, "notes": ["The slopes leave out spin–orbit coupling, which can change them.", "The remaining notes are on the crystal's structure and ground state.", "The gap of a halide in r²SCAN+rVV10 is typically 25 to 35% too narrow, by our tests."], "caution": "Some of these results are doubtful; see the notes after them.", "structure": {"cell": {"a": 8.355, "c": 14.604}, "sites": [["Rb", "4a", 0, 0, 0.25], ["Sn", "8h", 0.1777, 0.6777, 0], ["Br", "4c", 0, 0, 0], ["Br", "16l", 0.1605, 0.6605, 0.364]], "relaxed_in": "r²SCAN+rVV10", "starting_structure": "a calculated one from the Materials Project"}, "values": {"gap_slope_with_pressure_meV_per_GPa": -86.4, "gap_slope_with_log_volume_eV": 1.34, "least_direct_gap_slope_with_log_volume_eV": null, "hydrostatic_bulk_modulus_GPa": 15.5}, "ground_state": {"method": "r²SCAN+rVV10", "program": "dft", "energy_above_hull_meV_per_atom": 0, "band_gap_eV": 2.54, "band_gap_with_spin_orbit_eV": 2.48, "magnetic_order": "none"}, "notes_on_the_results": {"notes": ["With 2% less and more volume (steps of 0.02 in ln V), and the shape and atoms relaxed, the pressure changes by +0.33 and −0.29 GPa, which is a bulk modulus of 15.5 GPa. Each 1% of volume changes a by 0.26% and c by 0.47%.", "The r²SCAN+rVV10 gap changes by −27 meV when squeezed and by +27 meV when stretched, so dE/d ln V is 1.34 eV and dE/dP is −86.4 meV per GPa.", "The least direct gap changes by −43 meV when squeezed and by +30 meV when stretched. Those make no single slope. The squeezed side alone gives a dE/d ln V of 2.14 eV and the stretched side 1.51, and neither counts as a result."]}, "run_times": {"this_property": ["r²SCAN+rVV10 relaxation in a fixed cell, 7 runs (16 atoms, 75 k-points): from 8 s (2 steps) to 15 s (3 steps) on 16 vCPUs (AMD EPYC), summing to 77 s.", "r²SCAN+rVV10 single point with band energies, 3 runs (16 atoms, 16 k-points, bands at 24 k-points): 8 to 10 s each on 16 vCPUs (AMD EPYC), summing to 26 s.", "Together these used 27 vCPU-minutes."]}}